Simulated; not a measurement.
{"formula": "ZnGeTeO6", "space_group": "P312", "property": "band gap", "method": {"name": "HSE06, without phonons or spin–orbit coupling, but for the values that name the coupling", "program": "dft", "known_error": "In our tests on 31 oxides and halides of Zn, Cd, Ga, In, Ge, Sn or Sb, HSE06's gap was nearly always narrower than the measured one, by 0.55 eV on average."}, "notes": ["HSE06's band edges were sought on its k-mesh, at points where the ground state's bands lie at or near their edges, and where its own levels pointed to a narrower gap. So a place that symmetry doesn't fix is usually taken from those bands, and is only rough.", "The change that spin–orbit coupling makes to the gap is from HSE06 made self-consistent with it.", "Coordinates of k are in the reciprocal axes of the conventional cell."], "structure": {"cell": {"a": 4.981, "c": 4.516}, "sites": [["Zn", "1a", 0, 0, 0], ["Ge", "1d", "1/3", "2/3", 0.5], ["Te", "1f", "2/3", "1/3", 0.5], ["O", "6l", 0.0047, 0.3598, 0.7306]], "relaxed_in": "r²SCAN", "starting_structure": "a calculated one, made by putting other elements into a structure from the Materials Project or the Crystallography Open Database and relaxing it with the learned potential PET-OMat"}, "values": {"band_gap_eV": 3.93, "gap_type": "indirect", "valence_top_at": "near k = (0.67, −0.33, 0.33)", "conduction_bottom_at": "Γ", "least_direct_gap_eV": 4.07, "least_direct_gap_at": "Γ", "band_gap_with_spin_orbit_eV": 3.93, "least_direct_gap_with_spin_orbit_eV": 4.08}, "ground_state": {"method": "r²SCAN", "program": "dft", "energy_above_hull_meV_per_atom": 9, "band_gap_eV": 2.7, "band_gap_with_spin_orbit_eV": 2.7, "magnetic_order": "none"}, "run_times": {"this_property": ["HSE06 single point with band energies, 2 runs (9 atoms): 17 s (4×4×4 k-mesh, bands at 1 k-point) and 22 s (5×5×5 k-mesh, bands at 5 k-points) on 16 vCPUs (AMD EPYC).", "HSE06+SOC single point with band energies (9 atoms, 4×4×4 k-mesh, bands at 1 k-point): 2.2 min on 16 vCPUs (AMD EPYC).", "Together these used 45 vCPU-minutes."]}}